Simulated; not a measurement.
{"step": "AlH(acac)* → Al(acac)* + H*", "abbreviations": {"acac": "acetylacetonate, C5H7O2"}, "face": "θ-CuAl₂(101)", "about": "Part of a network of reactions for the thermal atomic layer deposition of CuAl2 on itself. The slab was cut from the crystal at rev-vdW-DF2's lattice (a = 6.044, c = 4.870 Å), and is 6.3 Å thick, with its lowest 42% of atoms held and Al and Cu outermost. In rev-vdW-DF2 its surface energy is 20% above that of the lowest face that was tried, (001), at chemical potentials midway between those of the film's equilibria with its two neighbouring solids. In rev-vdW-DF2's tests of this slab with Cl, CO and an adatom, a finer k-mesh than the energies' moved an energy of adsorption by up to 0.03 eV (2.5%), a wider cell (where the site was the same) by 0.01 eV (1.1%), and more held layers by 0.11 eV (10.4%), where the percentages are of those energies' mean size. By rev-vdW-DF2's static energies this ending would take up more Al even at the film's Al-poor limit, so a lone fragment here binds to a face that would probably be partly covered. The film is taken to be this form of the crystal, though it may grow in another, or be amorphous.", "method": "Plane-wave PAW DFT in our DFT code. rev-vdW-DF2 made the structures and vibrations, from starts that learned potentials proposed, and r²SCAN+rVV10, optB88-vdW and RPBE are single points on those structures. optB88-vdW is close kin to rev-vdW-DF2, so their agreement shows little, and RPBE has no dispersion, so it binds large fragments too weakly. A star marks what is adsorbed. Each fragment is alone in its cell on a clean face, where a film that grows is crowded and rough. Energies are electronic, with no zero-point energy unless they say so. The slab is Al48Cu24, with its lowest 30 atoms held, in a cell of 1.41 nm² by 25 Å, with a dipole correction. Its k-mesh is 2×2 shifted for structures and 3×3 shifted for energies, which are extrapolated from a Gaussian smearing of 0.2 eV. Each energy had a search for lower electronic states. rev-vdW-DF2's also tested for a magnet, and the other methods have spin only where it found one. Wavenumbers are with the slab held still, so by the reduced mass the stretch of a bond to one of its atoms is too low, by up to about half where that atom is much the lighter. Reactants and products are each at their lowest found, and apart, from runs that aren't among those timed here. Atoms count as bonded within 1.22 times the sum of their covalent radii plus 0.1 Å, and hollows of different stacking aren't told apart.", "search": "The learned potential PET-MAD began 18 scans and 40 guesses with the bonds half made, and refined the lowest, which it also tried at 24 other places. Another learned potential climbed from 32 copies of the lowest tops. DFT tried 3 of the lowest paths, and a lower one may exist. Moves between sites and conformers are taken to be faster than the step. One calculator jumped between all these structures, which is the likely cause of any warning on its trajectory's energy.", "known_errors": ["Against 15 barriers of small molecules on Ru, Rh, Ir and NiAl, derived from measurements (three are those of functionals that match molecular beams, one of them RPBE), the mean absolute error was 0.41 eV (46% of the mean size) in rev-vdW-DF2, 0.50 (55%) in r²SCAN+rVV10, 0.35 (39%) in optB88-vdW and 0.16 (18%) in RPBE. On average rev-vdW-DF2 put the 7 from the gas 0.56 eV (77%) too low, the 5 splittings on the surface 0.29 eV (31%) too low and the 3 recombinations 0.28 eV (22%) too high. In rev-vdW-DF2, 29 differences between them of over 0.2 eV (0.87 on average) were 58% off, and 86% had the right sign. So rev-vdW-DF2 missed our pass mark (0.2 eV and 25%, with differences under 50% off and 85% right in sign). RPBE met it. Trends between faces are barely tested. No measured case had a halogen, a precursor or a large ligand, or was on Mo or a silicide.", "In all 26 whole reactions that were checked against tabulated enthalpies (of metal halides, carbonyls and RuO₄), all four methods put the way from the gaseous precursor to the film too far uphill, by a mean 1.6 to 1.9 eV a molecule (47% to 57% of the mean size). Their spread doesn't show this error, and how it's shared among the steps is unknown.", "A random 162 steps were searched again on PET-MAD alone, about three times as hard and from another seed. In rev-vdW-DF2 its top was over 0.1 eV lower (about 14% of a typical barrier) in 24, and that much higher in 11. Only 10 of the lower ones were converged saddles that lead to the products, and those were at most 0.5 eV lower.", "As a test of the program alone, VASP made r²SCAN+rVV10 single points on the same structures for 1099 steps of smaller fragments without spin. Its barriers differed from our DFT code's by a mean 0.004 eV (0.6% of their mean size), and by at most 0.03."], "outcome": "The top is a saddle that was converged on DFT's forces, with a negative curvature along its mode. DFT relaxations from its two sides gave the structures before and after it. Those could stop at 0.05 eV/Å, so either may be a shelf and no true minimum.", "top_above_the_reactants_eV": {"rev-vdW-DF2": 0.75, "r²SCAN+rVV10": 0.6, "optB88-vdW": 0.86, "RPBE": -0.11, "range": "0.97 eV, 167% of their mean size (0.26 eV without RPBE)"}, "reaction_energy_eV": {"rev-vdW-DF2": 0.38, "r²SCAN+rVV10": 0.19, "optB88-vdW": 0.53, "RPBE": 0.11, "range": "0.42 eV, 139% of their mean size (0.34 eV without RPBE)", "signs": "agree"}, "rates": {"about": "By transition-state theory, at kT/h over the highest in free energy of the top and the two sides, with no tunnelling, diffusion or count of equivalent paths. Where two fragments meet, a constant is per site, and is to be multiplied by both coverages. The adsorbate's atoms vibrate harmonically on a rigid slab, with imaginary modes and those under 50 cm⁻¹ raised to that, which understates the entropy of what is loosely bound.", "°C": [200, 300, 400], "forward": {"rev-vdW-DF2_zero_point_change_to_the_top_eV": -0.02, "rev-vdW-DF2_prefactor_over_the_top_at_300_°C_per_s": "6.9e+14", "log10_rate_constant_per_s": {"rev-vdW-DF2": [7.0, 8.5, 9.5], "r²SCAN+rVV10": [8.6, 9.8, 10.6], "optB88-vdW": [5.8, 7.5, 8.6], "RPBE": [12.9, 13.1, 13.1], "range": [7.1, 5.6, 4.5], "range_without_RPBE": [2.8, 2.3, 2.0]}}, "backward": {"rev-vdW-DF2_zero_point_change_to_the_top_eV": 0.01, "rev-vdW-DF2_prefactor_over_the_top_at_300_°C_per_s": "1.2e+14", "log10_rate_constant_per_s": {"rev-vdW-DF2": [9.9, 10.7, 11.3], "r²SCAN+rVV10": [9.5, 10.4, 11.0], "optB88-vdW": [10.3, 11.0, 11.5], "RPBE": [13.0, 13.0, 12.9], "range": [3.5, 2.6, 1.9], "range_without_RPBE": [0.8, 0.6, 0.5]}}}, "in_rev-vdW-DF2": {"apart": {"AlH(acac)*": "Al to 2 Al and 1 Cu; O to 1 Al (×2); C to 1 Al", "Al(acac)*": "Al to 2 Al and 1 Cu; C to 1 Al and 1 Cu; O to 1 Al", "H*": "H to 1 Al and 1 Cu"}, "along_the_path": {"before": {"eV_against_the_top_on_the_structures_mesh": -0.09, "parting_Al1–H16_Å": 1.88, "bonded": "Al to 1 Al and 1 Cu; H to 1 Al"}, "top": {"eV_against_the_top_on_the_structures_mesh": 0.0, "parting_Al1–H16_Å": 2.58, "bonded": "Al to 2 Al and 1 Cu; H to 1 Al"}, "after": {"eV_against_the_top_on_the_structures_mesh": -0.26, "parting_Al1–H16_Å": 4.28, "bonded": "Al to 1 Al and 1 Cu; H to 1 Al and 1 Cu"}}, "at_the_top": {"bonds_to_the_slab_Å": {"Al1–Cu(s)": [2.26], "Al1–Al(s)": [2.97, 3.12], "H16–Al(s)": [1.64]}, "own_bonds_Å": {"C2–C6": 1.49, "Al1–O7": 1.81, "C6–O7": 1.3, "C6–C8": 1.4, "C8–C10": 1.4, "C10–C11": 1.49, "Al1–O15": 1.81, "C10–O15": 1.3}, "bader_charge_e": 0.22, "bader_charges_e": {"Al1": 1.9, "C2": 0.02, "C6": 0.71, "O7": -1.32, "C8": -0.03, "C10": 0.7, "C11": 0.02, "O15": -1.32}, "work_function_eV": {"clean": 4.6, "with_it": 3.29}, "d_band_centre_of_the_bonded_atoms_when_clean_eV": -3.3, "largest_move_of_a_slab_atom_Å": 0.15, "wavenumbers_cm-1": "121i 4 28 34 65 112 115 134 138 144 171 264 317 364 381 411 434 525 540 625 638 690 791 928 938 1000 1009 1010 1014 1170 1283 1336 1349 1357 1397 1412 1416 1429 1468 1523 1615 2925 2947 2989 3002 3053 3056 3118", "structure_Å": "Al1 0.00 0.00 1.76; C2 3.11 1.07 4.19; H3 3.44 0.76 5.19; H4 3.88 0.81 3.45; H5 2.99 2.16 4.15; C6 1.82 0.42 3.80; O7 1.33 0.82 2.67; C8 1.20 -0.56 4.59; H9 1.68 -0.83 5.53; C10 -0.01 -1.17 4.27; C11 -0.66 -2.16 5.18; H12 -0.71 -3.13 4.66; H13 -0.12 -2.27 6.12; H14 -1.70 -1.85 5.37; O15 -0.66 -0.93 3.16; H16 1.54 -2.05 1.52; Cu(s) -0.42 -0.17 -0.45; Al(s) -1.77 1.88 0.00; Al(s) 1.23 -1.97 -0.09"}}, "notes": ["In RPBE the top lies below the reactants or the products, so the barrier is only the rise to the higher of those."], "run_times": ["a search for a fragment's poses with the learned potential PET-MAD (88 atoms): 827 s on 16 vCPUs (AMD EPYC).", "a search for a step's saddles with the learned potential PET-MAD (88 atoms): 1,279 s on 16 vCPUs (Intel Xeon).", "rev-vdW-DF2 search for a saddle and its ends in our DFT code, with the learned potential PET-MAD choosing the steps, 2 runs (88 atoms): 609 to 955 s each on 16 vCPUs (AMD EPYC).", "rev-vdW-DF2 relaxation of a slab in our DFT code (72 atoms): 53 s on 16 vCPUs (Intel Xeon).", "rev-vdW-DF2 single point on a slab in our DFT code, with a search for lower electronic states, 3 runs (72 to 88 atoms): 18 to 416 s each on 16 vCPUs (AMD EPYC, Intel Xeon).", "r²SCAN+rVV10 single point on a slab in our DFT code, with a search for lower electronic states, 2 runs (72 to 88 atoms): 233 to 322 s each on 16 vCPUs (AMD EPYC, Intel Xeon).", "optB88-vdW single point on a slab in our DFT code, with a search for lower electronic states, 2 runs (72 to 88 atoms): 32 to 232 s each on 16 vCPUs (Intel Xeon).", "RPBE single point on a slab in our DFT code, with a search for lower electronic states, 2 runs (72 to 88 atoms): 27 to 46 s each on 16 vCPUs (AMD EPYC).", "searches for saddles and their ends with a learned potential, and not DFT (88 atoms): 34 s on one shared H100.", "rev-vdW-DF2 force constants of an adsorbate by finite differences in our DFT code, 3 runs (88 atoms): 569 to 1,331 s each on 16 vCPUs (AMD EPYC, Intel Xeon)."]}